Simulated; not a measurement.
{"formula": "Ag3BiCd2O6", "space_group": "C2/m", "property": "Seebeck coefficient against doping and temperature", "of": {"carriers": "holes"}, "method": {"name": "Boltzmann equation at a constant relaxation time, on r²SCAN's bands with spin–orbit coupling", "program": "The DFT code and BoltzTraP2 26.3.1", "known_error": "In our tests on six undoped semimetals at 300 K, it had the wrong sign in four, and missed the measured coefficients by 9 to 177 μV/K. In later tests with the DFT code on ScAs and WSi₂, whose bands overlap by over 1 eV, it had the right signs, and missed their small coefficients by up to 7 μV/K. In our tests on 18 doped crystals with gaps under 1 eV in r²SCAN, it missed 76 measured coefficients by 24 μV/K in the median, and nine in ten by under 100."}, "notes": ["BoltzTraP2 interpolated the bands from 571 k-points that symmetry leaves distinct, and misses further points near the edges by about 1 meV.", "Each mass is that of one parabolic band with as many holes and the same conductivity or Seebeck coefficient. Those are of the holes alone, and count the undoped crystal's own among them.", "The values without an axis are for grains of all orientations side by side. In so low a symmetry the axes are the conductivity's principal ones, which are found anew at each doping and temperature.", "While one sign of carrier conducts, the coefficient depends on how the relaxation time changes with energy, and not on its length. The second set of values has scattering in proportion to the density of states, which in doped crystals missed measurements by more, nearly always falling short, and sometimes had the wrong sign. Among undoped semimetals it had the measured sign in CoSi, NbP, NbAs, TaAs and ScAs, but on r²SCAN's bands not in Fe₂VAl.", "Doping only moves the Fermi level in the static crystal's bands, which is crude at 10²¹ per cm³. Phonon drag and polarons are left out, and whether the crystal can be so doped or so heated isn't calculated.", "The remaining notes are on the crystal's structure and ground state.", "r²SCAN puts Cu's and Ag's filled d levels too high, so such a compound's gap is typically 0.8 to 1.5 eV too narrow, and can close."], "caution": "Some of these results are doubtful; see the notes after them.", "structure": {"cell": {"a": 5.834, "b": 10.142, "c": 6.689, "beta": 107.87}, "sites": [["Ag", "2a", 0, 0, 0], ["Ag", "4g", 0, 0.3494, 0], ["Bi", "2d", 0, 0.5, 0.5], ["Cd", "4h", 0, 0.1669, 0.5], ["O", "4i", 0.1289, 0, 0.3252], ["O", "8j", 0.0926, 0.3454, 0.325]], "relaxed_in": "r²SCAN", "starting_structure": "a guess, made by putting other elements into another crystal's structure, and relaxing or resizing it with learned potentials"}, "values": {"net_doping_per_cm3": [1e+18, 1e+19, 1e+20, 1e+21], "seebeck_coefficient_microvolt_per_K": {"300 K": [9, 18, 94, 130], "600 K": [-3, 2, 47, 153], "900 K": [-12, -9, 19, 142]}, "seebeck_coefficient_with_scattering_by_density_of_states_microvolt_per_K": {"300 K": [-66, -69, -93, -78], "600 K": [-63, -65, -76, -111], "900 K": [-62, -63, -70, -106]}, "seebeck_coefficient_by_axis_microvolt_per_K": {"best conducting": {"300 K": [0, 9, 87, 130], "600 K": [-21, -17, 29, 164], "900 K": [-35, -32, -5, 160]}, "second": {"300 K": [21, 30, 106, 126], "600 K": [7, 12, 60, 157], "900 K": [-1, 2, 32, 150]}, "third": {"300 K": [8, 16, 88, 135], "600 K": [9, 14, 55, 133], "900 K": [5, 8, 33, 105]}}, "conductivity_over_relaxation_time_1e18_per_ohm_m_s": {"300 K": [4.5, 4.4, 4.9, 18], "600 K": [8.6, 8.6, 8.5, 19], "900 K": [13, 13, 13, 20]}, "conductivity_over_relaxation_time_by_axis_1e18_per_ohm_m_s": {"best conducting": {"300 K": [5.2, 5.1, 5.5, 20], "600 K": [9.8, 9.7, 9.4, 21], "900 K": [15, 15, 14, 23]}, "second": {"300 K": [4.3, 4.3, 4.9, 19], "600 K": [8.1, 8.1, 8.2, 19], "900 K": [12, 12, 12, 21]}, "third": {"300 K": [4.0, 3.9, 4.1, 15], "600 K": [7.9, 7.9, 7.9, 16], "900 K": [12, 12, 12, 17]}}, "undoped_seebeck_coefficient_microvolt_per_K": {"300 K": 8, "600 K": -4, "900 K": -12}, "undoped_seebeck_coefficient_with_scattering_by_density_of_states_microvolt_per_K": {"300 K": -65, "600 K": -63, "900 K": -62}, "undoped_seebeck_coefficient_by_axis_microvolt_per_K": {"best conducting": {"300 K": 0, "600 K": -22, "900 K": -35}, "second": {"300 K": 19, "600 K": 6, "900 K": -2}, "third": {"300 K": 7, "600 K": 9, "900 K": 5}}, "undoped_conductivity_over_relaxation_time_1e18_per_ohm_m_s": {"300 K": 4.5, "600 K": 8.6, "900 K": 13}, "undoped_conductivity_over_relaxation_time_by_axis_1e18_per_ohm_m_s": {"best conducting": {"300 K": 5.2, "600 K": 9.8, "900 K": 15}, "second": {"300 K": 4.3, "600 K": 8.1, "900 K": 12}, "third": {"300 K": 4.0, "600 K": 8.0, "900 K": 12}}, "undoped_carriers_of_each_sign_per_cm3": {"300 K": 4.8e+19, "600 K": 9.6e+19, "900 K": 1.6e+20}, "fermi_level_below_the_valence_band_top_eV": {"300 K": [-0.06, -0.06, -0.03, 0.04], "600 K": [-0.13, -0.12, -0.09, 0.01], "900 K": [-0.19, -0.19, -0.16, -0.02]}, "conductivity_mass_in_electron_masses": {"300 K": [1.6, 1.6, 1.6, 1.6], "600 K": [1.7, 1.7, 1.7, 1.7], "900 K": [1.8, 1.8, 1.8, 1.8]}, "seebeck_mass_in_electron_masses": {"300 K": [6.3, 6.3, 6.3, 5.6], "600 K": [4.9, 4.9, 4.8, 4.5], "900 K": [4.0, 4.0, 4.0, 3.7]}, "highest_power_factor_over_relaxation_time_1e10_W_per_m_K2_s": {"300 K": 30, "600 K": 44, "900 K": 40}, "doping_at_that_power_factor_per_cm3": {"300 K": 1e+21, "600 K": 1e+21, "900 K": 1e+21}, "seebeck_coefficient_at_that_power_factor_microvolt_per_K": {"300 K": 130, "600 K": 153, "900 K": 142}, "overlap_of_these_bands_eV": 0.04}, "ground_state": {"method": "r²SCAN", "program": "dft", "energy_above_hull_meV_per_atom": 0, "magnetic_order": "none"}, "notes_on_the_results": {"notes": ["The undoped crystal's own electrons and holes change the coefficient by 10 μV/K or more up to 10²¹ per cm³ at 300 K, up to 10²¹ at 600 K and up to 10²¹ at 900 K, and the second set's often at heavier doping and lower temperature too. Those values, of which some even have their sign reversed, hang on the overlap, and on giving electrons and holes the same relaxation time. r²SCAN can close a real gap. HSE06 gives these bands a gap of 0.76 eV.", "The bands have an overlap of 0.04 eV, against a gap or overlap of under 0.05 eV without spin–orbit coupling. A narrow gap or an overlap can change much with the method, and these results with it.", "Within 0.3 eV of their top, the valence bands have maxima at the zone-boundary point k = (0.5, 0.5, −0.5) (one valley), at the zone-boundary point k = (0, 1, 0) (one valley, 0.02 eV lower) and at a point near k = (0.11, 0, −0.25) (2 valleys, 0.06 eV lower). Here k is in the reciprocal axes of the conventional cell. Valleys with a barrier of under 15 meV between them count as one.", "If the real crystal has a gap, even HSE06 may leave it too narrow or closed, since the structure was relaxed without one, which can move the bonds that set it.", "The undoped values hang on the overlap, and the coefficient above all on the assumption that electrons and holes have the same relaxation time. At 300 K the two sets disagree even in its sign, so the bands alone don't settle it.", "The highest power factor is sought among the dopings of 10¹⁷ to 10²¹ per cm³ that give the coefficient the carriers' own sign, and leave the Fermi level within 0.5 eV of the overlap. At 300, 600 and 900 K it is still rising at one of those limits."]}, "run_times": {"this_property": ["r²SCAN+SOC single point with band energies, 4 runs (12 atoms, 294 k-points): from 37 s (bands at 72 k-points) to 86 s (bands at 239 k-points) on 16 vCPUs (AMD EPYC), summing to 3.9 min.", "BoltzTraP2, band interpolation and Boltzmann transport (12 atoms, 7 bands, 571 irreducible k-points): 5 s on 4 vCPUs (AMD EPYC).", "BoltzTraP2, band interpolation and search for valleys (12 atoms, 7 bands, 571 irreducible k-points): 4 s on 4 vCPUs (AMD EPYC).", "Together these used 64 vCPU-minutes."]}}